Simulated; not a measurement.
{"formula": "Cu2CdSiS4", "space_group": "Pmn2_1", "property": "Seebeck coefficient against doping and temperature", "of": {"carriers": "electrons"}, "method": {"name": "Boltzmann equation at a constant relaxation time, on HSE06's bands with spin–orbit coupling, as our own script fitted them to its levels and r²SCAN's", "program": "The DFT code and BoltzTraP2 26.3.1", "known_error": "In our only tests with gaps over 1 eV in r²SCAN, on three oxides and TiCoSb, whose gaps reach 2.2 eV, it fell short of all 14 measured coefficients, typically by a third."}, "notes": ["BoltzTraP2 interpolated the bands from 118 k-points that symmetry leaves distinct, and misses further points near the edges by about 3 meV.", "Each mass is that of one parabolic band with as many electrons and the same conductivity or Seebeck coefficient.", "The values without an axis are for grains of all orientations side by side.", "While one sign of carrier conducts, the coefficient depends on how the relaxation time changes with energy, and not on its length. The second set of values has scattering in proportion to the density of states, which in doped crystals missed measurements by more, nearly always falling short, and sometimes had the wrong sign.", "Doping only moves the Fermi level in the static crystal's bands, which is crude at 10²¹ per cm³. Phonon drag and polarons are left out, and whether the crystal can be so doped or so heated isn't calculated.", "The remaining notes are on the crystal's structure and ground state.", "r²SCAN puts Cu's and Ag's filled d levels too high, so such a compound's gap is typically 0.6 to 1.1 eV too narrow, and can close."], "caution": "Some of these results are doubtful; see the notes after them.", "values": {"net_doping_per_cm3": [1e+18, 1e+19, 1e+20, 1e+21], "seebeck_coefficient_microvolt_per_K": {"300 K": [-311, -135, -37, null], "600 K": [-403, -213, -73, null], "900 K": [-460, -266, -108, null]}, "seebeck_coefficient_with_scattering_by_density_of_states_microvolt_per_K": {"300 K": [-260, -95, -14, null], "600 K": [-348, -162, -32, null], "900 K": [-400, -208, -52, null]}, "seebeck_coefficient_by_axis_microvolt_per_K": {"a": {"300 K": [-313, -137, -39, null], "600 K": [-407, -217, -78, null], "900 K": [-467, -274, -119, null]}, "b": {"300 K": [-310, -133, -34, null], "600 K": [-399, -210, -67, null], "900 K": [-453, -260, -98, null]}, "c": {"300 K": [-310, -134, -35, null], "600 K": [-401, -211, -70, null], "900 K": [-456, -262, -100, null]}}, "conductivity_over_relaxation_time_1e18_per_ohm_m_s": {"300 K": [0.11, 1.1, 9.0, null], "600 K": [0.11, 1.0, 8.8, null], "900 K": [0.099, 0.97, 8.4, null]}, "conductivity_over_relaxation_time_by_axis_1e18_per_ohm_m_s": {"a": {"300 K": [0.13, 1.3, 11, null], "600 K": [0.13, 1.3, 11, null], "900 K": [0.12, 1.2, 11, null]}, "b": {"300 K": [0.091, 0.88, 6.7, null], "600 K": [0.084, 0.81, 6.5, null], "900 K": [0.077, 0.75, 6.1, null]}, "c": {"300 K": [0.12, 1.1, 8.9, null], "600 K": [0.11, 1.1, 8.6, null], "900 K": [0.1, 0.97, 8.1, null]}}, "fermi_level_above_the_conduction_band_bottom_eV": {"300 K": [-0.03, 0.06, 0.28, null], "600 K": [-0.11, 0.02, 0.27, null], "900 K": [-0.22, -0.03, 0.25, null]}, "conductivity_mass_in_electron_masses": {"300 K": [0.25, 0.26, 0.31, null], "600 K": [0.27, 0.27, 0.32, null], "900 K": [0.28, 0.29, 0.34, null]}, "seebeck_mass_in_electron_masses": {"300 K": [0.24, 0.24, 0.26, null], "600 K": [0.25, 0.25, 0.27, null], "900 K": [0.26, 0.26, 0.28, null]}, "highest_power_factor_over_relaxation_time_1e10_W_per_m_K2_s": {"300 K": 2.0, "600 K": 5.4, "900 K": 11}, "doping_at_that_power_factor_per_cm3": {"300 K": 1e+19, "600 K": 3e+19, "900 K": 3e+20}, "seebeck_coefficient_at_that_power_factor_microvolt_per_K": {"300 K": -130, "600 K": -137, "900 K": -71}, "with_a_coefficient_of_at_least_100_microvolt_per_K": {"highest_power_factor_over_relaxation_time_1e10_W_per_m_K2_s": {"900 K": 9.9}, "doping_at_that_power_factor_per_cm3": {"900 K": 7e+19}, "seebeck_coefficient_at_that_power_factor_microvolt_per_K": {"900 K": -131}}, "gap_of_these_bands_eV": 2.33}, "structure": {"cell": {"a": 7.61, "b": 6.439, "c": 6.241}, "sites": [["Cu", "4b", 0.2485, 0.1752, 0], ["Cd", "2a", 0, 0.3469, 0.4969], ["Si", "2a", 0, 0.6809, 0.9934], ["S", "2a", 0, 0.3589, 0.9041], ["S", "2a", 0, 0.7086, 0.3359], ["S", "4b", 0.2238, 0.8405, 0.8653]], "relaxed_in": "r²SCAN", "starting_structure": "a calculated one from the Materials Project"}, "ground_state": {"method": "r²SCAN", "program": "dft", "energy_above_hull_meV_per_atom": 0, "magnetic_order": "none"}, "notes_on_the_results": {"notes": ["The bands are r²SCAN's, corrected by a fit to HSE06's own levels at 50 k-points. Near the edges the fit misses a point that is left out of it by about 9 meV, on average.", "The bands have a gap of 2.33 eV, against a gap of 1.43 eV in r²SCAN with spin–orbit coupling.", "Within 0.3 eV of their bottom, the conduction bands have minima at Γ (one valley). Near the valence band's top the fit misses one of HSE06's own levels by 28 meV.", "A null Seebeck coefficient at one doping is where the Fermi level would lie over 0.5 eV beyond the gap, which wasn't calculated.", "The highest power factor is sought among the dopings of 10¹⁷ to 10²¹ per cm³ that give the coefficient the carriers' own sign, and leave the Fermi level within 0.5 eV of the gap. At 900 K it is still rising at one of those limits. At 900 K its coefficient is under 100 μV/K in size, so the carriers' own conduction of heat would leave a poor thermoelectric."]}, "run_times": {"this_property": ["r²SCAN+SOC single point with band energies, 5 runs (16 atoms, 36 k-points): from 24 s (bands at 4 k-points) to 2.0 min (bands at 72 k-points) on 16 vCPUs (AMD EPYC), summing to 5.2 min.", "Gaussian-process model of a hybrid's correction to the bands, 4 runs: 2 to 3 s each on 4 vCPUs (AMD EPYC), summing to 9 s.", "HSE06+SOC single point with band energies, 7 runs (16 atoms, 3×3×3 k-mesh, bands at 6 k-points, light settings): 3.3 to 8.8 min each on 32 vCPUs, summing to 34 min.", "BoltzTraP2, band interpolation and Boltzmann transport (16 atoms, 20 bands, 118 irreducible k-points): 5 s on 4 vCPUs (AMD EPYC).", "BoltzTraP2, band interpolation and search for valleys (16 atoms, 20 bands, 118 irreducible k-points): 3 s on 4 vCPUs (AMD EPYC).", "Together these used 19 vCPU-hours."]}}